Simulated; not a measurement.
{"formula": "CuNi2SbO6", "space_group": "P1", "property": "relaxed structure and formation energy", "method": {"name": "r²SCAN+U (U = 3 eV on Cu and 2.4 eV on Ni)", "program": "dft", "known_error": "On oxides, oxysalts and halides of mono- and divalent Cu in our tests, each left out of the fit of its elements' energies, it missed measured formation enthalpies by 0.02 eV per atom on average. Its competing phases and elements may have used one too. Put on one zero, their energies agreed within 0.13 meV per atom in nine of ten, but about one magnetic run in fifty ended in another state."}, "notes": ["A learned potential took the relaxation's first steps, and DFT finished it. No distortion of lower symmetry was looked for, except any that an order of spins or orbitals brings, so the crystal may be unstable against one.", "The values with spin–orbit coupling rest on a further run, with no atom moved and the spins started along c. All the others leave it out.", "The hull is built from a list of measured and predicted phases of these elements, in the same method. Most of those were relaxed by a learned potential and then loosely by DFT, which in a few left the potential's cell as it was.", "The energies of the metals with a U, and of O₂, F₂ and Cl₂, each have a shift that is fitted to measured formation enthalpies.", "A label such as Ni1 counts that element's sites, in the structure's order.", "The formation energy is relative to Cu's fitted energy, Ni's fitted energy, rhombohedral Sb and O₂'s fitted energy.", "Our list of phases has no other structure of this formula, so none was compared.", "Its gap is called direct or indirect in the zone of the magnetic cell, which is twice as large as the crystal's primitive cell and folds its bands.", "In our tests on ten oxides and oxychlorides of divalent Cu, the gap in r²SCAN with a U missed measured ones by 0.4 eV on average, and was from 1.0 too narrow to 0.4 too wide.", "r²SCAN+U can choose the wrong magnetic order, or give one to a crystal that really has none.", "Where Cu is beyond divalent, the gap and the moments can be false: r²SCAN with a U gave both to LaCuO₃, whose films are paramagnetic metals (Wang et al., arXiv:2504.07369, 2025)."], "caution": "Some of these results are doubtful; see the notes after them.", "structure": {"cell": {"a": 4.976, "b": 5.105, "c": 5.316, "alpha": 63.09, "beta": 89.31, "gamma": 62.56}, "sites": [["Cu", "1a", 0, 0, 0], ["Ni", "1a", 0.2027, 0.5826, 0.6089], ["Ni", "1a", 0.7099, 0.5811, 0.1101], ["Sb", "1a", 0.5054, 0.9857, 0.5131], ["O", "1a", 0.1154, 0.0848, 0.3098], ["O", "1a", 0.3024, 0.0979, 0.8062], ["O", "1a", 0.4542, 0.4391, 0.3394], ["O", "1a", 0.582, 0.5157, 0.8107], ["O", "1a", 0.8036, 0.7782, 0.314], ["O", "1a", 0.9048, 0.7785, 0.8183]], "relaxed_in": "r²SCAN+U (U = 3 eV on Cu and 2.4 eV on Ni)", "before_relaxation": {"source": "a calculated one from the Alexandria database", "space_group": "P1", "cell": {"a": 4.994, "b": 5.227, "c": 5.326, "alpha": 63.97, "beta": 89.1, "gamma": 63.67}, "sites": [["Cu", "1a", 0, 0, 0], ["Ni", "1a", 0.1906, 0.5984, 0.5954], ["Ni", "1a", 0.724, 0.562, 0.1161], ["Sb", "1a", 0.4982, 0.9999, 0.5054], ["O", "1a", 0.1069, 0.0997, 0.2809], ["O", "1a", 0.2578, 0.1331, 0.7817], ["O", "1a", 0.4323, 0.4427, 0.3255], ["O", "1a", 0.5731, 0.5509, 0.77], ["O", "1a", 0.7949, 0.8123, 0.2868], ["O", "1a", 0.897, 0.8158, 0.8016]]}}, "values": {"formation_energy_eV_per_atom": -1.191, "energy_above_hull_meV_per_atom": 74, "band_gap_eV": 0.24, "gap_is_direct": false, "least_direct_gap_eV": 0.27, "density_g_per_cm3": 6.39, "volume_Å3_per_atom": 10.35, "magnetic_order": "antiferromagnetic", "kind_of_order_is_decided_in_this_method": true, "net_moment_μB_per_formula_unit": 0.0, "formation_energy_with_spin_orbit_eV_per_atom": -1.188, "band_gap_with_spin_orbit_eV": 0.23, "dimensions_of_bonding": 3, "is_polar": true, "nearest_neighbours_Å": {"Ni–O": 1.91, "Cu–O": 1.94, "Sb–O": 1.95}, "neighbours": {"Cu": "6 O at 1.94 to 2.45 Å [CuO₆ octahedron, uneven bonds, angles 78 to 105°]", "Ni1 and Ni2": "6 O at 1.91 to 2.23 Å [NiO₆ octahedron, uneven bonds, angles 78 to 103°]", "Sb": "6 O at 1.95 to 2.07 Å [SbO₆ octahedron, angles 76 to 102°]", "O1, O2, O5 and O6": "1 Sb at 1.96 to 2.07 Å, 1 Cu at 1.94 to 2.07 Å and 2 Ni at 1.95 to 2.23 Å", "O3 and O4": "2 Ni at 1.91 to 2.05 Å, 1 Sb at 1.95 to 2.03 Å and 1 Cu at 2.21 to 2.45 Å"}, "shortest_distances_of_other_pairs_Å": {"Ni–Sb": 2.75, "Cu–Ni": 2.81, "Cu–Sb": 3.59, "Ni–Ni": 3.6}, "lowest_mixture_of_other_formulas": [{"formula": "NiSb2O6", "space_group": "P4_2/mnm", "share_of_atoms": 0.45, "formation_energy_eV_per_atom": -1.619, "structure_is_from": "the Materials Project"}, {"formula": "Ni7O8", "space_group": "Fm-3m", "share_of_atoms": 0.321, "formation_energy_eV_per_atom": -1.166, "structure_is_from": "our own calculations"}, {"formula": "CuO", "space_group": "C2/c", "share_of_atoms": 0.2, "formation_energy_eV_per_atom": -0.813, "structure_is_from": "the Materials Project"}, {"formula": "O2", "share_of_atoms": 0.029}], "energy_above_that_mixture_meV_per_atom": 74}, "notes_on_the_results": {"notes": ["Through its 6 O, Cu shares a face with 1 Ni, edges with 3 Ni, and corners with 3 Ni and 6 Sb. Through its 6 O, Ni1 shares a face with 1 Cu, edges with 3 Sb, and corners with 3 Cu and 6 Ni (Ni–O–Ni 130 to 140°). Through its 6 O, Ni2 shares a face with 1 Sb, edges with 3 Cu, and corners with 6 Ni (Ni–O–Ni 130 to 140°) and 3 Sb. Through its 6 O, Sb shares a face with 1 Ni, edges with 3 Ni, and corners with 6 Cu and 3 Ni.", "Occupations of the d shells' natural orbitals, out of 1 for each spin, with U = 3 eV on Cu and 2.4 eV on Ni: Cu, majority 1.00 × 3, 0.99 × 2 and minority 1.00 × 2, 0.99 × 2, 0.31; Ni1, majority 1.00, 0.99 × 2, 0.97, 0.94 and minority 0.99 × 3, 0.17 × 2; Ni2, majority 1.00 × 3, 0.99, 0.76 and minority 1.00 × 2, 0.99, 0.26, 0.18.", "The electrons with a U may settle in several states, and this is the lowest that a search found in this cell.", "Spin–orbit coupling changes the gap by at most a third, and on average narrows the direct gaps by under a third of the least one, so the bands are taken not to be inverted by it."]}, "run_times": {"relaxation_and_ground_state": ["The learned potential PET-OMat, first guess at the structure, which DFT may not use (10 atoms): 9 s on 4 vCPUs (Intel Xeon).", "r²SCAN+U single point, 5 runs: from 19 s (20 atoms, 24 k-points, spin-polarised, light settings) to 44 s (10 atoms, 100 k-points, spin-polarised) on 4 vCPUs (AMD EPYC), summing to 2.5 min.", "r²SCAN+U single point, 42 runs (spin-polarised): from 14 s (10 atoms, 294 k-points, light settings) to 2.1 min (20 atoms, 480 k-points) on 16 vCPUs (AMD EPYC), summing to 25 min.", "r²SCAN+U search for the lowest filling of the orbitals, 2 runs (spin-polarised, light settings): 24 s (20 atoms, 18 k-points) and 40 s (10 atoms, 3×3×3 k-mesh) on 4 vCPUs (AMD EPYC).", "r²SCAN+U relaxation, 3 runs (spin-polarised): from 31 s (10 atoms, 180 k-points, 9 steps) to 91 s (10 atoms, 392 k-points, 11 steps) on 16 vCPUs (AMD EPYC), summing to 2.9 min.", "r²SCAN+U single point with band energies, 4 runs (20 atoms, spin-polarised): from 25 s (60 k-points, bands at 14 k-points) to 3.0 min (480 k-points, bands at 325 k-points) on 16 vCPUs (AMD EPYC), summing to 7.3 min.", "r²SCAN+U+SOC single point with band energies, 2 runs (20 atoms, 60 k-points): 3.9 min (bands at 14 k-points) and 25 min (with a search for the band edges over many further k-points) on 16 vCPUs (AMD EPYC).", "Together these used 17 vCPU-hours."]}}